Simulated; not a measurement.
{"formula": "Sc2RhGe3", "space_group": "Cm", "property": "orbital make-up of the electronic states", "method": {"name": "r²SCAN, with Löwdin's projections of the states", "program": "our DFT code", "known_error": "In our tests on 61 crystals, our DFT code and VASP agreed within 0.05 eV on a centre and 1 point on a share nine times in ten, but another choice of orbitals often changes a share by 10 to 60% of itself, and typically moves a centre by 0.1 eV, or by 0.3 for an early metal's d and 0.7 for a metal's p."}, "notes": ["Our DFT code projects the states on free atoms' orbitals, made orthogonal by Löwdin's method, and our own script averages over energy, so counts and shares are approximate.", "A shell's centre is the mean energy of the middle 80% of its filled states, over all its element's atoms, and its marks are the means around their 10% and 90% points. Its count includes its share of the bonds, so a formally empty shell has one too.", "Energies are from the Fermi level, and states are counted down to −12 eV, or −17 for Sc 3d, Ge 4s and Ge 4p. A shell may have gaps between its marks, so its centre is a mean and needn't be a level. Weight in a distant band can pull a mark far out, and the centre too.", "Densities of states are of both spins, and are converged to about 5%, except beside narrow peaks and in dips. Those at the Fermi level are averaged over about 0.1 eV, so beside a steep edge they take in its tail.", "The rest of the states lies in shells that aren't named, such as most elements' outer s, or in no orbital, as between the atoms. Most metals' empty p shells aren't projected on, so their neighbours' counts and shares take in part of that weight.", "The d shell of Sc is wide enough to take in part of the neighbours' states, so its weight in the filled states and at the Fermi level can be too high."], "structure": {"cell": {"a": 9.869, "b": 4.255, "c": 6.527, "beta": 129.86}, "sites": [["Sc", "2a", 0, 0, 0], ["Sc", "2a", 0.1063, 0, 0.6002], ["Rh", "2a", 0.3761, 0, 0.5654], ["Ge", "2a", 0.3857, 0, 0.1921], ["Ge", "2a", 0.6836, 0, 0.9467], ["Ge", "2a", 0.7254, 0, 0.4101]], "relaxed_in": "r²SCAN", "starting_structure": "a calculated one from the Alexandria database"}, "values": {"filled_shells": {"Sc 3d": {"electrons_per_atom": 1.9, "centre_eV": -2.02, "lower_mark_eV": -6.7, "upper_mark_eV": -0.2}, "Rh 4d": {"electrons_per_atom": 8.4, "centre_eV": -3.06, "lower_mark_eV": -4.9, "upper_mark_eV": -1.3}, "Ge 4s": {"electrons_per_atom": 1.4, "centre_eV": -9.07, "lower_mark_eV": -11.6, "upper_mark_eV": -3.6}, "Ge 4p": {"electrons_per_atom": 2.9, "centre_eV": -3.66, "lower_mark_eV": -7.7, "upper_mark_eV": -0.9}}, "states_at_the_fermi_level_per_eV_per_atom": 0.51, "mean_states_per_eV_per_atom_in_ranges_from_the_fermi_level": {"−1.5 to 0 eV": 0.53, "−0.3 to 0 eV": 0.55, "0 to 0.3 eV": 0.45, "0 to 1.5 eV": 0.51}, "shares_at_the_fermi_level_percent": {"Sc 3d": 49, "Ge 4p": 26, "Rh 4d": 14, "Ge 4s": 5, "the rest": 6}, "states_at_the_fermi_level_per_eV_per_atom_of_its_element": {"Sc 3d": 0.75, "Rh 4d": 0.42, "Ge 4s": 0.047, "Ge 4p": 0.27}}, "ground_state": {"method": "r²SCAN", "program": "our DFT code", "energy_above_hull_meV_per_atom": 102, "magnetic_order": "none"}, "notes_on_the_results": {"notes": ["Within 1.5 eV of the Fermi level the density of states, per eV and atom and averaged over about 0.1 eV, is highest (0.64) at the upper end of that range. Within 1.5 eV of the Fermi level it is lowest (0.39) at +1.10 eV."]}, "run_times": {"this_property": ["Our DFT code, r²SCAN single point with density of states (6 atoms, 10×10×10 k-mesh, 18×18×18 k-mesh for the density of states): 1.8 min on 16 vCPUs (Intel Xeon)."]}}